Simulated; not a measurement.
{"formula": "OsAs2", "space_group": "Pnnm", "property": "the gap, split-off energies, and Rashba and valley splittings of an insulator", "method": {"name": "a study of the band edges with spin–orbit coupling, starting from the crystal as relaxed in r²SCAN", "program": "dft", "settings": {"functional": "r2SCAN"}, "run_in": "r²SCAN with spin–orbit coupling", "as_run": ["The DFT code calculated the crystal again in r²SCAN with spin–orbit coupling, self-consistently and with no atom moved."], "in_general": "The DFT code finds the band edges self-consistently with spin–orbit coupling, on the ground state's structure. A Rashba or other linear coefficient is half the slope at which the spins' branches part, from where time reversal joins them. In r²SCAN, split-off energies lie typically 5% under the measurements in Carrier and Wei (arXiv:cond-mat/0403409). One giant Rashba splitting matches Sakano's photoemission (arXiv:1205.3005). The gaps are too narrow. The DFT code gives the levels and spins. Our own scripts take their differences and slopes, and take the crystal field out of a split-off energy by Hopfield's model."}, "notes": ["The DFT code calculated the crystal again in r²SCAN with spin–orbit coupling, self-consistently and with no atom moved.", "The crystal has an inversion, which with time reversal keeps every level twofold, so no band's spins are split."], "structure": {"cell": {"a": 5.42, "b": 6.208, "c": 3.041}, "sites": [["Os", "2a", 0, 0, 0], ["As", "4g", 0.171, 0.3664, 0]], "relaxed_in": "r²SCAN", "starting_structure": "a measured one from the Crystallography Open Database"}, "values": {"band_gap_with_spin–orbit_coupling_in_r²SCAN_in_eV": 0.77, "split-off_energy_of_the_valence_edge_in_r²SCAN_in_eV": null, "spin_splitting_at_the_valence_edge_in_r²SCAN_in_meV": 0, "linear_coefficient_of_the_valence_edge's_spin_splitting_in_r²SCAN_in_eV_Å": 0, "share_of_Rashba's_pattern_in_the_valence_edge's_spins_in_r²SCAN_in_%": 0, "share_of_the_valence_edge's_spins_on_one_axis_in_r²SCAN_in_%": null, "overall_share_of_the_valence_edge's_spins_on_one_axis_in_r²SCAN_in_%": null, "split-off_energy_of_the_conduction_edge_in_r²SCAN_in_eV": null, "spin_splitting_at_the_conduction_edge_in_r²SCAN_in_meV": 0, "linear_coefficient_of_the_conduction_edge's_spin_splitting_in_r²SCAN_in_eV_Å": 0, "share_of_Rashba's_pattern_in_the_conduction_edge's_spins_in_r²SCAN_in_%": 0, "share_of_the_conduction_edge's_spins_on_one_axis_in_r²SCAN_in_%": null, "overall_share_of_the_conduction_edge's_spins_on_one_axis_in_r²SCAN_in_%": null, "valley_splitting_of_the_valence_edge_in_r²SCAN_in_meV": 0}, "notes_on_the_results": {"notes": ["Band gap with the coupling: 0.77 eV, indirect, from a point near k = (0, 0.38, 0.17) to a point near k = (0, 0, 0.21), against 0.80 eV without it. Here k is in the reciprocal axes of the conventional cell.", "Without the coupling, neither edge is a threefold level that lies clear of the other bands, so no split-off energy is given."]}, "run_times": {"this_calculation": ["r²SCAN+SOC single point with band energies (6 atoms, 144 k-points, with a search for the band edges over many further k-points): 10 s on 16 vCPUs (AMD EPYC)."]}}